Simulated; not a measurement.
{"property": "XPS core-level shifts at a defect", "host": "tetragonal SrTiO₃", "formula": "SrTiO3", "space_group": "I4/mcm", "defect": "Na on a site of Sr next to an interstitial H", "symbol": "Na_Sr–H_i(0)", "charge": 0, "series": ["Core-level shifts of Na in tetragonal SrTiO₃", "Core-level shifts of the host's atoms around a guest on a site of Sr next to an interstitial H in tetragonal SrTiO₃"], "method": "Every value is calculated by DFT, and not measured, in the plane-wave PAW program VASP 6.6.1. The cell has 130 sites, on a lattice from r²SCAN in our DFT code, with one mean-value k-point, a cutoff of 410 eV, a finer grid for the density than usual and the PAW files H, Na_pv, O, Sr_sv and Ti_sv. The start is the lowest state of this charge in an earlier search of many sites, shapes and spins, in r²SCAN and HSE06. Its relaxation is in the meta-GGA r²SCAN, as a closed shell. That state's bonds, charges and core levels are used to choose at most three atoms, within 5.5 Å of the defect. On that structure, r²SCAN, the screened hybrid HSE06 and the GGA PBEsol give each one's binding energy as the difference of two total energies (ΔSCF), without and with a whole core hole. Its electron leaves the cell, the valence electrons relax, and the atoms and the other core electrons are held. The hole has no spin, and there is no spin–orbit coupling. Such an energy holds a constant of the PAW file, so only its shift is given, from a reference in the same supercell. Our own code aligns each cell with the perfect one by its far atoms' core levels, and takes out the potential of a charged defect's images, as Kumagai and Oba's point charges (Phys. Rev. B 89, 195205) in the crystal's calculated static permittivity. Bader charges are from critic2, with the smooth valence density summed in the whole density's basins, so they can differ from all-electron ones. The warm-ups start from neutral atoms' density, which in a charged cell draws a harmless warning from VASP's mixer (BRMIX).", "definitions": "A positive shift is to a higher binding energy. It's that between two peaks of one sample, with one Fermi level, in the limit of few defects. A defect that moves the Fermi level also moves all the peaks together, which isn't counted. A charged defect's own potential is counted, with no screening by free carriers or by a nearby defect of the other sign. The initial-state part is from the Kohn–Sham core level in the ground state, and the screening part is the rest, which is negative where the electrons screen the hole better than at the reference. The final state is the one that an SCF with a closed shell reached, and there are no satellites, widths or intensities. Few atoms lie beside a dilute defect, so a shift doesn't show that its peak could be seen. A small v is a vacancy.", "lab_check": "This method missed its lab check, whose mark was a mean miss of 25%. On 36 shifts of a host's atom with one or two known bonds changed, r²SCAN's mean miss was 0.63 eV, or 56% of the measured shifts' mean size (59% in HSE06 and 52% in PBEsol). Of the 34 that were measured at 0.3 eV or more, it gave 33 the right sign and 1 almost no shift, but it gave the smaller shift of Si–H in silicon the wrong sign. All are lines of O, C, Si, Ge or As, so no metal's line was checked, and none was measured at a lone defect in a bulk crystal. They are of the same bond at a surface, at an interface or in a film, where its strain, screening and charge differ. Our shift was too large in 13 of the 14 where our defect was charged (mostly O–H), and too small in 15 of the 22 where it was neutral. On 6 shifts between two forms of a guest, mostly in heavily doped or implanted samples, r²SCAN's mean miss was 2.55 eV (89%), with every sign right. Most of that miss is from two shifts in SiO₂ between forms of opposite charge, which it made about 2.5 times too large.", "known_error": "In our tests in r²SCAN, a cell about twice as large moved 35 shifts at 16 charged defects by a mean 0.02 eV (1.5% of their mean size) and at most 0.08, and 12 shifts at 6 neutral ones by a mean 0.04 eV (6%) and at most 0.15, at a deep defect in silicon. A cutoff of 600 eV with harder PAW files for the light elements moved 20 shifts by a mean 0.01 eV (0.7%). Like atoms' core levels in the perfect cells differ by up to 0.04 eV, and mostly by under 0.01, so a shift of under 0.1 eV means little. Searching 61 defects again, with three times the random moves, found a lower state at 7 of their 183 stable charges (4%).", "notes": ["A list of an atom's neighbours stops at twelve or fourteen, and may skip mere contacts, so more atoms can lie within its range of lengths.", "H has no core level."], "lines": [{"line": "Na 1s", "atom": "Na1", "which": "the defect's own Na", "neighbours_in_r²SCAN": "1 H at 2.21 Å, 10 O at 2.41 to 3.05 Å and 2 Ti at 3.05 to 3.07 Å", "Bader_charge_in_r²SCAN_e": 0.88, "against": "the line of Na_Sr(-1) in the same crystal", "shift_eV": {"r²SCAN": -0.14, "HSE06": -0.14, "PBEsol": -0.14}, "agreement_between_methods": "The three methods agree on the sign. They span 0.00 eV, or 0% of their mean size.", "parts_in_r²SCAN_eV": {"initial_state": 0.03, "screening": -0.17}, "alignment_and_images_included_in_r²SCAN_eV": 0.01, "reference_sites_in_r²SCAN": [{"neighbours": "12 O at 2.66 to 2.92 Å and 2 Ti at 3.28 to 3.32 Å", "Bader_charge_e": 0.9}]}, {"line": "O 1s", "atom": "O3", "which": "an O that is bonded to H, and is on or near a site of its own, 1.0 Å from the nearest part of the defect", "neighbours_in_r²SCAN": "1 H at 0.97 Å, 2 Ti at 2.11 Å and 3 Sr at 2.75 to 3.08 Å", "Bader_charge_in_r²SCAN_e": -1.33, "against": "the line of O on the same kind of site in the perfect crystal", "shift_eV": {"r²SCAN": 2.25, "HSE06": 2.27, "PBEsol": 2.04}, "shift_from_the_mean_line_of_all_its_sites_eV": {"r²SCAN": 2.24, "HSE06": 2.27, "PBEsol": 2.03}, "agreement_between_methods": "The three methods agree on the sign. They span 0.23 eV, or 11% of their mean size.", "parts_in_r²SCAN_eV": {"initial_state": 1.22, "screening": 1.03}, "alignment_and_images_included_in_r²SCAN_eV": -0.04, "reference_sites_in_r²SCAN": [{"is_this_atom's": true, "share": 0.67, "neighbours": "2 Ti at 1.96 Å and 4 Sr at 2.67 to 2.85 Å", "Bader_charge_e": -1.31, "shift_from_the_mean_eV": 0.0}, {"share": 0.33, "neighbours": "2 Ti at 1.96 Å and 4 Sr at 2.76 Å", "Bader_charge_e": -1.31, "shift_from_the_mean_eV": 0.01}]}, {"line": "Sr 3d", "atom": "Sr11", "which": "the Sr whose bonds the defect changes most, or one of several such, which is on or near a site of its own, 2.5 Å from the nearest part of the defect", "neighbours_in_r²SCAN": "1 H at 2.54 Å and 12 O at 2.62 to 2.94 Å", "Bader_charge_in_r²SCAN_e": 1.62, "against": "the line of Sr in the perfect crystal", "shift_eV": {"r²SCAN": 0.05, "HSE06": 0.06, "PBEsol": 0.04}, "agreement_between_methods": "The three methods agree that it's within 0.1 eV of zero. They span 0.02 eV.", "parts_in_r²SCAN_eV": {"initial_state": 0.06, "screening": -0.01}, "alignment_and_images_included_in_r²SCAN_eV": -0.04, "reference_sites_in_r²SCAN": [{"neighbours": "12 O at 2.67 to 2.85 Å", "Bader_charge_e": 1.63}]}], "structure_in_r²SCAN": {"shape": "One Na lies 0.48 Å from a 12-fold site of Sr, with 1 H at 2.21 Å, 10 O at 2.41 to 3.05 Å and 1 Ti at 3.05 Å. One H lies between the sites, with 1 O at 0.97 Å. Those two atoms are 2.21 Å apart.", "largest_force_eV_per_Å": 0.03, "triplet_above_the_closed_shell_at_this_structure_and_k_point_eV": 2.62, "nearest_and_most_shifted_atoms": {"columns": "atom, x, y and z (Å from the defect's middle), Bader charge (e), and initial-state shift (eV; Na 1s, O 1s, Sr 3d and Ti 2p) from its own site in the perfect crystal, or for one of the defect's own atoms from its reference", "rows": ["Na1 -0.326 -0.273 1.019 +0.88 +0.03", "H2 0.326 0.273 -1.018 +0.59 –", "O3 0.964 0.953 -1.275 -1.33 +1.22", "O4 1.279 -1.717 -1.402 -1.29 +0.06", "O5 -1.716 1.272 -1.455 -1.29 +0.06", "O6 -1.568 1.102 2.562 -1.30 +0.00", "Ti7 2.659 -0.296 -1.381 +2.29 -0.08", "O8 1.107 -1.573 2.496 -1.30 +0.02", "Ti9 -0.292 2.645 -1.371 +2.29 -0.08", "O10 -1.670 -1.681 2.586 -1.31 +0.01", "Sr11 -0.229 -0.231 -3.447 +1.62 +0.06", "O12 1.209 1.202 2.426 -1.30 +0.05", "O13 -1.506 -1.518 -1.507 -1.29 +0.15", "O14 -2.933 -0.267 0.548 -1.29 +0.03", "O15 -0.291 -2.995 0.547 -1.29 +0.03", "O16 2.679 -0.292 0.545 -1.29 -0.01", "O17 3.742 1.267 -1.448 -1.30 +0.08", "O18 1.276 3.730 -1.399 -1.30 +0.07", "O19 4.040 -1.514 -1.507 -1.28 +0.27", "O20 -1.502 4.031 -1.503 -1.28 +0.26"]}, "references": {"Na_Sr(-1)": "One Na lies on a 12-fold site of Sr, with 12 O at 2.66 to 2.92 Å."}, "primitive_cell_Å": ["-5.5178 0.0000 0.0000", "0.0000 -5.5178 0.0000", "2.7589 2.7589 3.9129"], "supercell_matrix": [[-2, 1, 0], [-1, -1, 1], [2, 1, 3]], "nearest_image_Å": 12.3}, "run_times": ["r²SCAN relaxation in VASP, with core levels and a triplet's single point, 2 runs (130 to 131 atoms): 1,141 to 1,566 s each on 16 vCPUs (AMD EPYC, Intel Xeon).", "r²SCAN relaxation of the perfect cell in VASP, with core levels (130 atoms): 394 s on 16 vCPUs (AMD EPYC).", "r²SCAN single point in VASP, and its Bader charges in critic2, 3 runs (130 to 131 atoms): 221 to 364 s each on 16 vCPUs (AMD EPYC, Intel Xeon).", "r²SCAN single points without a core hole and with each, in VASP, from a semilocal warm-up, 4 runs (130 to 131 atoms): 445 to 1,360 s each on 16 vCPUs (AMD EPYC, Intel Xeon).", "HSE06 single point without a core hole, in VASP, from a semilocal warm-up, 3 runs (130 to 131 atoms): 1,125 to 1,545 s each on 16 vCPUs (AMD EPYC).", "HSE06 single point with a core hole, in VASP, from a semilocal warm-up, 7 runs (130 to 131 atoms): 790 to 1,703 s each on 16 vCPUs (AMD EPYC, Intel Xeon).", "PBEsol single points without a core hole and with each, in VASP, from a semilocal warm-up, 4 runs (130 to 131 atoms): 249 to 479 s each on 16 vCPUs (AMD EPYC, Intel Xeon).", "PBEsol single point without a core hole, in VASP, from a semilocal warm-up (130 atoms): 111 s on 16 vCPUs (AMD EPYC)."]}